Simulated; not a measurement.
{"formula": "GdTlPo2", "space_group": "R-3m", "property": "orbital make-up of the electronic states", "method": {"name": "r²SCAN+rVV10, with Löwdin's projections of the states", "program": "our DFT code", "known_error": "In our tests on 61 crystals, our DFT code and VASP agreed within 0.05 eV on a centre and 1 point on a share nine times in ten, but another choice of orbitals often changes a share by 10 to 60% of itself, and typically moves a centre by 0.1 eV, or by 0.3 for an early metal's d and 0.7 for a metal's p."}, "notes": ["Our DFT code projects the states on free atoms' orbitals, made orthogonal by Löwdin's method, and our own script averages over energy, so counts and shares are approximate.", "A shell's centre is the mean energy of the middle 80% of its filled states, over all its element's atoms, and its marks are the means around their 10% and 90% points. Its count includes its share of the bonds, so a formally empty shell has one too.", "r²SCAN puts Gd's filled 4f states about 3 eV too high, and its empty ones too low.", "Energies are from the valence-band top, and states are counted down to −12 eV, or −17 for Gd 5d, Tl 6s, Tl 6p and Po 6p. A shell may have gaps between its marks, so its centre is a mean and needn't be a level. Weight in a distant band can pull a mark far out, and the centre too.", "The shares of the highest filled and the lowest empty state are means over any states that are degenerate with them. Those within 0.3 eV can differ, since a flatter band nearby can outweigh that state.", "The rest of the states lies in shells that aren't named, such as most elements' outer s, or in no orbital, as between the atoms. Most metals' empty p shells aren't projected on, so their neighbours' counts and shares take in part of that weight.", "The d shell of Gd is wide enough to take in part of the neighbours' states, so its weight in the filled states can be too high.", "These states are calculated without spin–orbit coupling, which would split Gd 4f, Po 6p and Tl 6p, and could mix or swap the make-up of the band edges.", "The remaining notes are on the crystal's structure and ground state.", "Nearly all the compounds of Po from which the hull is built are copies of like elements' compounds, so a missing competing phase is likelier than usual.", "The ground state's two gaps alone don't show whether spin–orbit coupling has inverted the bands.", "Without spin–orbit coupling, the gap in r²SCAN+rVV10 of a compound of Pb, Bi or Po can be far wider than the real one, as it is in PbTe and Bi₂Te₃.", "With spin–orbit coupling a gap in r²SCAN+rVV10 is usually too narrow, unless the bands are inverted, so it needn't be nearer the real one than the gap without.", "r²SCAN+rVV10 can choose the wrong magnetic order, or give one to a crystal that really has none."], "values": {"filled_shells": {"Gd 5d": {"electrons_per_atom": 1.8, "centre_eV": -2.79, "lower_mark_eV": -9.4, "upper_mark_eV": -1.6}, "Gd 4f": {"electrons_per_atom": 7.1, "centre_eV": -6.14, "lower_mark_eV": -6.2, "upper_mark_eV": -6.1}, "Tl 6s": {"electrons_per_atom": 1.9, "centre_eV": -5.59, "lower_mark_eV": -6.5, "upper_mark_eV": -1.7}, "Tl 6p": {"electrons_per_atom": 1.1, "centre_eV": -4.24, "lower_mark_eV": -13.1, "upper_mark_eV": -1.9}, "Po 6p": {"electrons_per_atom": 4.5, "centre_eV": -2.51, "lower_mark_eV": -4.4, "upper_mark_eV": -1.4}}, "shares_within_0.3_eV_of_the_valence_band_top_percent": {"Po 6p": 64, "Tl 6s": 19, "Gd 4f": 10, "Gd 5d": 2, "Tl 6p": 2, "the rest": 2}, "shares_within_0.3_eV_of_the_conduction_band_bottom_percent": {"Gd 4f": 89, "Gd 5d": 7, "Tl 6p": 1, "Po 6p": 1, "the rest": 2}, "shares_of_the_highest_filled_state_percent": {"Po 6p": 63, "Tl 6s": 20, "Gd 4f": 16, "the rest": 1}, "shares_of_the_lowest_empty_state_percent": {"Gd 5d": 62, "Gd 4f": 20, "Po 6p": 4, "Tl 6p": 4, "the rest": 10}}, "structure": {"cell": {"a": 4.54, "c": 24.64}, "sites": [["Gd", "3a", 0, 0, 0], ["Tl", "3b", 0, 0, 0.5], ["Po", "6c", 0, 0, 0.2592]], "relaxed_in": "r²SCAN+rVV10", "starting_structure": "a guess, made by putting other elements into another crystal's structure, with its cell estimated from like compounds, by learned potentials and a fit to DFT's volumes"}, "ground_state": {"method": "r²SCAN+rVV10", "program": "our DFT code", "energy_above_hull_meV_per_atom": 0, "magnetic_order": "antiferromagnetic"}, "run_times": {"this_property": ["Our DFT code, r²SCAN+rVV10 single point with density of states (8 atoms, 196 k-points, 1,183-point k-mesh for the density of states, spin-polarised): 4.3 min on 16 vCPUs (Intel Xeon)."]}}